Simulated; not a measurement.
{"material": "amorphous Al₃O₃N", "defect": "interstitial Cl", "method": "These results are calculated by density functional theory, in the hybrid HSE06 unless a key names another functional. The film is modelled by 6 periodic cells, with no surface, which were chosen from 12 for a low energy and a wide gap. First the learned potential PET-MAD-S 1.6 quenched them from the melt at about 60 K/ps, with springs to keep hot anions from pairing. r²SCAN then aged each by keeping whichever of over 100 local disturbances lowered it, and r²SCAN+rVV10 relaxed it to zero stress. Plain r²SCAN then relaxed its atoms once more. Each site is a random hollow of a cell. The film only relaxes about the defect, and isn't melted or annealed with it, so an impurity that was there during growth may be bonded otherwise. The search can move the defect by a bond or more, and to another place at each charge. Our plane-wave PAW DFT code relaxed each charge at fixed volume and spin, first in r²SCAN (500 eV) from distorted starts and from the neighbouring charges' structures, and then in HSE06 (450 eV) from the best of those, at the k-point (¼, ¼, ¼), with Γ too for the band edges. Spin–orbit coupling and zero-point motion are left out. Charged cells have Kumagai and Oba's correction, and vertical levels that of Gake et al., both in our own code, with the film's dielectric constants from perturbation theory in r²SCAN, at Γ in one to three of its cells.", "known_error": "In our tests, mostly on vacancies, H and main-group guests in oxides and nitrides, a site's thermodynamic level in HSE06 moved by 0.05 eV in VASP at the same structures (root mean square), by 0.2 in a cell four times as large, and by 0.2 with 60% more starts, which moved a mean of six sites by 0.1. Most hardly moved, and a few by 1 eV or more. Those starts moved HSE06's vertical levels by 0.4 eV, and formation energies in both HSE06 and r²SCAN by 0.2, apart from two sites in Si₃N₄. Where we compared them, HSE06's gaps of such cells lay from about 1.5 eV under measured ones (SiO₂ and AlN) to about 1 over (Nb₂O₅), so whether a level near an edge is in a real film's gap isn't settled.", "check_against_measurements": "We found no measured level of an identified defect in an amorphous nitride. In HSE06, eleven vertical levels in amorphous oxides were 0.9 eV from measured absorption, photoemission and detrapping energies (root mean square), which misses our bar of 0.6, though an absorption also has the attraction that these leave out. The error in a change was 1.2 eV, against 2.1 for predicting none. HSE06's thermodynamic levels in two silicate glasses failed against redox potentials in melts: under 80% of pairs were in order, and changes were worse than predicting none. A melt compensates each charge and these cells don't, and the errors follow the defect's charge, by about 1 eV for each unit.", "definitions": "A level is the Fermi level at which two relaxed charges are equal in energy, whatever barrier lies between them. A vertical level keeps the atoms of its first charge, and has no attraction between electron and hole. Each method's edges are its own highest filled and lowest empty levels of the same cell with nothing added. They can be tail states, and they and the film's own traps can lie on the miscoordinated atoms that a fast quench leaves. U is the level at which a charge gains an electron less that at which it loses one. It is given only at sites where every carrier is on or beside the defect, so its mean needn't be the difference of the mean levels. A carrier counts as spread if under about half of it lies in a sphere of 15 atoms' volume. So small a cell can't hold a shallow, hydrogen-like state. A state with no unpaired electron is spin-restricted. Each method has its own state of each charge, which is the lowest that it found, except that one with a spread carrier has to be 0.7 eV lower to count, and one with a carrier trapped elsewhere 0.5 eV. Charges that weren't tried can be lower, as the film itself can trap further carriers. A bond is any contact within 0.45 Å of the covalent radii's sum that no third atom bridges at over 80°. Formation energies have the Fermi level at the method's own valence edge, and exchange atoms with Cl₂ molecules. They leave out what the glass itself gained, where undoing the defect shows a gain. An atom's spin or share is that in its Voronoi cell.", "charges_tried": ["+1", "0", "−1"], "site": "1 of 6", "place_angstrom": [6.85, 1.65, 2.43], "the_host_cells_atoms_by_number_of_bonds_in_r2scan": {"Al": {"4": 28, "5": 18, "6": 2}, "N": {"4": 16}, "O": {"3": 42, "4": 6}}, "structure_before_relaxing_made_from_the_r2scan_host": {"lattice_angstrom": [[10.774, 0.157, -0.122], [0.156, 10.521, -0.106], [-0.125, -0.107, 10.393]], "positions_angstrom": {"Al1": [5.99, 8.97, 6.45], "Al2": [10.01, 6.45, 3.83], "Al3": [9.03, 1.43, 5.79], "Al4": [8.91, 4.78, 9.29], "Al5": [5.64, 1.36, 5.29], "Al6": [7.68, 0.82, 0.96], "Al7": [2.91, 2.69, 2.61], "Al8": [1.27, 5.14, 8.08], "Al9": [4.89, 2.21, 9.53], "Al10": [9.44, 9.03, 2.05], "Al11": [3.37, 8.53, 4.75], "Al12": [6.07, 7.65, 3.89], "Al13": [5.68, 3.26, 1.41], "Al14": [7.52, 6.14, 5.97], "Al15": [10.36, 1.23, 1.78], "Al16": [0.39, 3.53, 4.42], "Al17": [7.42, 10.26, 3.69], "Al18": [6.94, 5.5, 3.08], "Al19": [7.24, 8.26, 1.04], "Al20": [1.81, 1.63, 10.02], "Al21": [9.11, 9.63, 8.13], "Al22": [4.69, 8.65, 9.72], "Al23": [5.06, 0.33, 1.96], "Al24": [8.85, 3.89, 2.1], "Al25": [1.78, 0.96, 4.71], "Al26": [5.54, 5.31, 9.24], "Al27": [4.84, 6.03, 6.11], "Al28": [10.25, 7.15, 7.22], "Al29": [6.33, 3.28, 6.9], "Al30": [2.38, 6.76, 10.2], "Al31": [2.74, 8.06, 7.6], "Al32": [7.39, 7.44, 8.73], "Al33": [1.24, 9.18, -0.06], "Al34": [1.91, 7.12, 2.56], "Al35": [1.87, 6.08, 5.5], "Al36": [10.3, 6.59, 0.78], "Al37": [6.49, 0.01, 8.87], "Al38": [3.19, 3.37, 5.77], "Al39": [1.0, 2.23, 6.86], "Al40": [0.38, 3.56, 1.07], "Al41": [0.56, 10.11, 7.22], "Al42": [9.68, 1.63, 9.02], "Al43": [9.36, 4.03, 6.96], "Al44": [2.33, 10.33, 2.22], "Al45": [8.98, 8.81, 5.14], "Al46": [3.57, 0.42, 7.5], "Al47": [3.39, 4.56, 0.68], "Al48": [4.64, 7.42, 1.71], "N49": [1.4, 6.79, 7.15], "N50": [10.15, 3.0, 5.73], "N51": [7.06, 8.84, 4.82], "N52": [2.11, 2.83, 4.29], "N53": [2.14, 3.19, 0.93], "N54": [9.74, 4.83, 0.56], "N55": [3.16, 6.29, 1.48], "N56": [6.66, 8.75, 9.76], "N57": [10.15, 5.36, 7.97], "N58": [4.9, 3.92, 10.24], "N59": [5.91, 1.47, 0.71], "N60": [2.81, 8.33, 9.42], "N61": [6.42, 7.02, 2.15], "N62": [4.21, 7.85, 6.32], "N63": [7.74, 9.84, 1.96], "N64": [6.2, 5.98, 4.72], "O65": [4.31, 3.71, 2.37], "O66": [7.42, 9.76, 7.37], "O67": [1.89, 8.7, 1.81], "O68": [4.75, -0.51, 8.6], "O69": [4.79, 9.22, 1.15], "O70": [10.84, 9.83, 8.81], "O71": [1.8, 3.84, 6.99], "O72": [7.35, 5.7, 9.3], "O73": [8.72, 5.33, 3.31], "O74": [2.31, 5.14, 9.49], "O75": [9.72, 8.23, 3.62], "O76": [10.38, 10.09, 1.11], "O77": [4.94, 2.91, 5.73], "O78": [0.61, 7.18, 10.34], "O79": [9.13, 6.86, 5.64], "O80": [7.71, 4.49, 6.58], "O81": [4.86, 6.79, 9.92], "O82": [5.05, 10.56, 6.09], "O83": [8.79, 0.1, 4.65], "O84": [4.45, 8.07, 3.44], "O85": [2.8, 10.04, 4.12], "O86": [5.85, 0.78, 3.61], "O87": [10.16, 8.96, 6.5], "O88": [1.85, 0.24, 0.53], "O89": [3.33, 1.58, 9.03], "O90": [7.06, 4.02, 2.12], "O91": [2.33, 9.75, 7.17], "O92": [3.51, 1.04, 2.34], "O93": [2.07, 7.37, 4.32], "O94": [0.46, 5.27, 4.8], "O95": [2.72, 1.62, 6.4], "O96": [0.7, 1.71, 8.53], "O97": [9.4, 0.74, 7.43], "O98": [7.26, 1.95, 5.84], "O99": [10.54, 3.45, 2.64], "O100": [5.31, 4.86, 7.5], "O101": [0.86, 0.83, 3.06], "O102": [0.33, 6.33, 2.46], "O103": [8.96, 7.67, 1.02], "O104": [6.68, 7.24, 7.11], "O105": [3.39, 5.18, 5.51], "O106": [10.62, 2.14, 0.23], "O107": [0.5, 0.65, 5.9], "O108": [8.19, 0.52, 9.65], "O109": [8.87, 3.16, 8.53], "O110": [6.04, 1.97, 8.24], "O111": [8.69, 1.96, 1.89], "O112": [9.06, 7.84, 8.43], "Cl113": [6.85, 1.65, 2.43]}}, "gap_in_hse06_ev": 4.67, "gap_in_r2scan_ev": 3.72, "levels": [{"charges": "+1/0", "above_valence_edge_in_hse06_ev": 2.03, "below_conduction_edge_in_hse06_ev": 2.64, "above_valence_edge_in_r2scan_ev": 1.08, "notes_on_hse06": ["Here a carrier lies mainly on the film's atoms beyond the defect's first neighbours at charge +1 and 0, in a trap that the film has anyway or that the defect made."]}, {"charges": "0/−1", "above_valence_edge_in_hse06_ev": 1.84, "below_conduction_edge_in_hse06_ev": 2.83, "above_valence_edge_in_r2scan_ev": 1.21, "notes_on_hse06": ["Here a carrier lies mainly on the film's atoms beyond the defect's first neighbours at charge 0, in a trap that the film has anyway or that the defect made."]}, {"charges": "+1/−1", "above_valence_edge_in_hse06_ev": 1.93, "below_conduction_edge_in_hse06_ev": 2.73, "above_valence_edge_in_r2scan_ev": 1.14, "notes_on_hse06": ["Here a carrier lies mainly on the film's atoms beyond the defect's first neighbours at charge +1, in a trap that the film has anyway or that the defect made."]}], "states_in_hse06": [{"charge": "+1", "unpaired_electrons": 0, "carriers": "some trapped elsewhere in the film", "lowest_of_the_charges_tried_at_fermi_levels": "below 1.93 eV", "formation_energy_in_hse06_ev": -1.2, "formation_energy_in_r2scan_ev": -0.64, "correction_included_in_hse06_ev": 0.53, "bonds_of_the_added_Cl": "Al at 2.46, Al at 2.54 Å", "new_bonds_between_anions": ["N56–O81 at 1.50 Å"], "trapped_pairs": [{"what": "two holes, in a new bond", "mainly_on": [{"atom": "N56", "from_the_added_atom_angstrom": 7.1, "bonds": "O at 1.50, Al at 1.85, Al at 1.91, Al at 1.93 Å"}, {"atom": "O81", "from_the_added_atom_angstrom": 6.3, "bonds": "N at 1.50, Al at 1.83, Al at 2.15 Å"}]}], "other_minima": [{"uncorrected_energy_over_this_in_hse06_ev": 0.76, "unpaired_electrons": 2}], "unpaired_electrons_tried_in_either_method": [0, 2], "starts": {"HSE06": 3, "r²SCAN": 25}, "largest_force_ev_per_angstrom": 0.05, "relaxed_positions_of_atoms_that_moved_over_0.15_angstrom": {"Al6": [7.57, 0.9, 0.81], "Al9": [4.81, 2.11, 9.68], "Al14": [7.56, 6.05, 5.85], "Al22": [4.68, 9.06, 9.76], "Al26": [5.63, 5.16, 9.28], "Al29": [6.23, 3.42, 6.94], "Al32": [7.42, 7.2, 8.59], "Al33": [0.9, 9.31, 0.17], "Al37": [6.59, 0.66, 8.04], "N56": [6.22, 7.89, 9.82], "N59": [5.84, 1.6, 0.87], "N60": [3.18, 8.17, 9.3], "O65": [4.34, 3.77, 2.52], "O66": [7.33, 9.55, 7.52], "O68": [4.99, -0.05, 8.9], "O70": [10.71, 9.91, 8.9], "O72": [7.41, 5.5, 9.19], "O78": [0.58, 7.35, 10.32], "O81": [5.34, 6.73, 10.18], "O82": [5.14, 10.59, 6.37], "O86": [5.72, 0.62, 3.75], "O90": [7.07, 4.29, 1.76], "O96": [0.7, 1.55, 8.46], "O98": [7.14, 1.58, 6.38], "O104": [6.7, 7.12, 7.0], "O108": [8.04, 0.54, 9.49], "O110": [5.97, 2.33, 8.37], "O111": [8.69, 2.03, 1.55], "Cl113": [7.7, 2.8, 4.04]}}, {"charge": "0", "unpaired_electrons": 1, "carriers": "some trapped elsewhere in the film", "formation_energy_in_hse06_ev": 0.83, "formation_energy_in_r2scan_ev": 0.44, "bonds_of_the_added_Cl": "Al at 2.45, Al at 2.62 Å", "atoms_with_most_spin": [{"atom": "N56", "spin": 0.73, "from_the_added_atom_angstrom": 6.8, "bonds": "Al at 1.80, Al at 1.84, Al at 1.91 Å"}, {"atom": "O81", "spin": 0.2, "from_the_added_atom_angstrom": 6.5, "bonds": "Al at 1.78, Al at 2.02, Al at 2.10 Å"}], "unpaired_electrons_tried_in_either_method": [1], "starts": {"HSE06": 2, "r²SCAN": 24}, "largest_force_ev_per_angstrom": 0.028, "relaxed_positions_of_atoms_that_moved_over_0.15_angstrom": {"Al1": [6.05, 8.81, 6.41], "Al9": [4.81, 2.14, 9.69], "Al21": [9.01, 9.68, 8.28], "Al22": [4.69, 8.84, 9.71], "Al29": [6.21, 3.44, 6.97], "Al32": [7.44, 7.26, 8.63], "Al37": [6.29, 0.6, 7.74], "Al46": [3.47, 0.46, 7.62], "Al47": [3.29, 4.61, 0.57], "N56": [6.54, 8.35, 9.76], "O65": [4.46, 3.63, 2.62], "O68": [4.83, -0.27, 8.7], "O81": [4.94, 6.79, 10.09], "O82": [5.2, 10.69, 6.26], "O86": [5.76, 0.61, 3.67], "O90": [7.11, 4.26, 1.73], "O98": [7.14, 1.65, 6.34], "O110": [5.9, 2.25, 8.32], "O111": [8.73, 1.96, 1.63], "Cl113": [7.65, 2.85, 4.05]}}, {"charge": "−1", "unpaired_electrons": 0, "lowest_of_the_charges_tried_at_fermi_levels": "above 1.93 eV", "formation_energy_in_hse06_ev": 2.66, "formation_energy_in_r2scan_ev": 1.65, "correction_included_in_hse06_ev": 0.01, "bonds_of_the_added_Cl": "Al at 2.38, Al at 2.53 Å", "unpaired_electrons_tried_in_either_method": [0], "starts": {"HSE06": 1, "r²SCAN": 14}, "largest_force_ev_per_angstrom": 0.021, "relaxed_positions_of_atoms_that_moved_over_0.15_angstrom": {"O86": [5.75, 0.6, 3.69], "O90": [7.19, 4.44, 1.45], "O98": [7.24, 1.83, 6.04], "O111": [8.71, 2.03, 1.74], "Cl113": [6.86, 3.18, 3.69]}}]}